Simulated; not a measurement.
{"formula": "NiBSe3", "space_group": "C2/m", "property": "phonon spectrum", "method": {"name": "harmonic phonons by finite displacements in r²SCAN+rVV10", "program": "The DFT code for the forces and phonopy 4.13 for the interpolation, with our own scripts for the force constants and sums", "known_error": "In our tests of r²SCAN on insulators without moments, the highest optical frequency at Γ, without any longitudinal shift, was typically 1.3% from the measured one (91 crystals) and the entropy at 298 K 1.2% (62), with nine in ten within about 6 and 4%, but one soft polar mode was 30% too low."}, "notes": ["The force constants are from frozen waves at 6 distinct wavevectors, on a superlattice that is at least 11 Å across. The softest waves were calculated again with more k-points.", "The band gap in r²SCAN+rVV10 is too small for Born charges, so the LO–TO splitting is left out near Γ, and the top of each band of modes may be too low. So may the highest frequency, and any gap between the bands may be too wide or not be real.", "The sums over the modes are given whether or not the crystal survives to each temperature, and leave out anharmonicity and thermal expansion.", "An instability between the calculated wavevectors could be missed, as could a weak one to a uniform strain.", "The Debye temperature is that of a Debye spectrum with the same mean frequency, and can lie far from the usual one, which rests on the sound waves.", "Wavevectors q are in the reciprocal axes of the conventional cell. After ≡ comes the shortest equivalent one."], "caution": "Some of these results are doubtful; see the notes after them.", "values": {"has_imaginary_modes": false, "highest_frequency_cm-1": 887, "optical_frequencies_at_gamma_cm-1": [127, 136, 137, 159, 160, 162, 163, 163, 185, 188, 191, 196, 206, 208, 222, 277, 278, 279, 286, 286, 287, 432, 580, 582, 597, 598, 887], "frequencies_at_zone_boundary_cm-1": {"q = (0, 0, 1/2)": [15, 20, 46, 126, 136, 138, 159, 160, 161, 162, 162, 185, 188, 190, 190, 206, 209, 222, 276, 277, 280, 285, 285, 288, 431, 580, 583, 597, 598, 885], "q = (1/2, 1/2, 1/2)": [67, 81, 106, 121, 125, 131, 138, 139, 158, 166, 170, 180, 183, 186, 188, 198, 201, 225, 278, 282, 283, 285, 286, 287, 437, 582, 586, 600, 601, 885], "q = (1, 0, 1/2) ≡ (0, 1, 1/2)": [69, 81, 108, 122, 123, 135, 137, 138, 158, 167, 170, 180, 182, 185, 187, 198, 202, 223, 280, 280, 283, 284, 285, 287, 437, 584, 585, 598, 600, 887], "q = (1/2, 1/2, 0)": [71, 81, 107, 119, 123, 134, 140, 142, 159, 168, 171, 180, 183, 186, 187, 197, 199, 223, 277, 281, 282, 284, 287, 287, 435, 582, 586, 599, 600, 885], "q = (1, 0, 0) ≡ (0, 1, 0)": [72, 80, 106, 119, 125, 130, 139, 142, 159, 166, 172, 182, 184, 185, 188, 196, 197, 225, 279, 282, 284, 284, 285, 287, 437, 584, 585, 599, 601, 885]}, "dispersion_cm-1": {"(ζ, 0, 0)": {"ζ = 0": [0, 0, 0, 127, 136, 137, 159, 160, 162, 163, 163, 185, 188, 191, 196, 206, 208, 222, 277, 278, 279, 286, 286, 287, 432, 580, 582, 597, 598, 887], "ζ = 1/2*": [68, 90, 104, 113, 118, 127, 142, 150, 161, 162, 171, 175, 187, 188, 198, 198, 202, 216, 278, 280, 282, 284, 285, 288, 436, 583, 585, 599, 600, 885], "ζ = 1": [72, 80, 106, 119, 125, 130, 139, 142, 159, 166, 172, 182, 184, 185, 188, 196, 197, 225, 279, 282, 284, 284, 285, 287, 437, 584, 585, 599, 601, 885]}, "(0, ζ, 0)": {"ζ = 0": [0, 0, 0, 127, 136, 137, 159, 160, 162, 163, 163, 185, 188, 191, 196, 206, 208, 222, 277, 278, 279, 286, 286, 287, 432, 580, 582, 597, 598, 887], "ζ = 1/2*": [17, 56, 86, 117, 130, 138, 152, 154, 163, 169, 170, 176, 183, 187, 191, 192, 208, 223, 280, 280, 282, 284, 285, 287, 434, 582, 583, 598, 600, 886], "ζ = 1": [72, 80, 106, 119, 125, 130, 139, 142, 159, 166, 172, 182, 184, 185, 188, 196, 197, 225, 279, 282, 284, 284, 285, 287, 437, 584, 585, 599, 601, 885]}, "(0, 0, ζ)": {"ζ = 0": [0, 0, 0, 127, 136, 137, 159, 160, 162, 163, 163, 185, 188, 191, 196, 206, 208, 222, 277, 278, 279, 286, 286, 287, 432, 580, 582, 597, 598, 887], "ζ = 1/4*": [11, 14, 32, 127, 136, 137, 160, 160, 161, 163, 163, 186, 186, 191, 193, 207, 207, 222, 276, 277, 279, 285, 286, 287, 431, 580, 583, 597, 598, 886], "ζ = 1/2": [15, 20, 46, 126, 136, 138, 159, 160, 161, 162, 162, 185, 188, 190, 190, 206, 209, 222, 276, 277, 280, 285, 285, 288, 431, 580, 583, 597, 598, 885]}}, "density_of_states": {"bin_width_cm-1": 50, "percent_of_modes": [2, 6, 16, 28, 7, 20, 0, 0, 3, 0, 0, 12, 1, 0, 0, 0, 0, 3]}, "mean_frequency_cm-1": 271, "mean_frequency_by_element_cm-1": {"Ni": 248, "B": 593, "Se": 171}, "debye_temperature_of_the_mean_frequency_K": 520, "widest_gap_cm-1": 283, "branch_groups": [{"branches": 18, "range_cm-1": [0, 225], "kinetic_energy_percent": {"Se": 91}}, {"branches": 6, "range_cm-1": [276, 289], "kinetic_energy_percent": {"Ni": 78, "Se": 22}}, {"branches": 1, "range_cm-1": [431, 439], "kinetic_energy_percent": {"B": 86, "Se": 12}}, {"branches": 2, "range_cm-1": [580, 586], "kinetic_energy_percent": {"B": 93}}, {"branches": 2, "range_cm-1": [597, 601], "kinetic_energy_percent": {"B": 97}}, {"branches": 1, "range_cm-1": [884, 887], "kinetic_energy_percent": {"B": 100}}], "zero_point_energy_meV_per_atom": 50.4, "vibrational_free_energy_meV_per_atom": {"50 K": 50, "100 K": 48, "200 K": 34, "298 K": 12, "600 K": -97, "1000 K": -298}, "vibrational_entropy_J_per_K_mol_atoms": {"50 K": 2.1, "100 K": 7.5, "200 K": 18.1, "298 K": 26.0, "600 K": 41.8, "1000 K": 54.1}, "isochoric_heat_capacity_J_per_K_mol_atoms": {"50 K": 4.4, "100 K": 11.6, "200 K": 18.3, "298 K": 21.1, "600 K": 23.7, "1000 K": 24.5}, "isochoric_specific_heat_at_298_K_J_per_g_K": 0.344, "mean_on_site_force_constant_N_per_m": {"Ni": 231, "B": 243, "Se": 162}, "rms_displacement_along_one_axis_at_298_K_Å": null, "rms_displacement_along_one_axis_at_0_K_Å": null, "rms_displacement_by_axis_at_298_K_Å": null}, "structure": {"cell": {"a": 5.802, "b": 10.04, "c": 6.479, "beta": 107.37}, "sites": [["Ni", "4g", 0, 0.1666, 0], ["B", "4i", 0.4543, 0, 0.8637], ["Se", "4i", 0.2383, 0, 0.2329], ["Se", "8j", 0.2473, 0.3298, 0.2311]], "relaxed_in": "r²SCAN+rVV10", "starting_structure": "a calculated one, made by putting other elements into a structure from the Materials Project or the Crystallography Open Database and relaxing it with the learned potential PET-OMat"}, "ground_state": {"method": "r²SCAN+rVV10", "program": "dft", "energy_above_hull_meV_per_atom": 27, "magnetic_order": "none"}, "notes_on_the_results": {"notes": ["With so small a gap the electrons are smeared by 0.15 eV, as a metal's are, which can put some of them across it.", "No mode is imaginary at the wavevectors that were calculated. Between them the interpolation dips to 10i cm⁻¹ in a few modes, which is probably its own error. Calculated directly at q = (0, 1/3, 0), where it gave 10i, the lowest mode is 16 cm⁻¹.", "The zone's boundary is listed only where a wave doubles the cell. The softest mode there has 77% of its kinetic energy on Se and 19% on Ni, and moves the atoms mostly along b.", "The displacements are unsettled and may be far off, and the sums at 50 to 200 K are less sure than the rest, since they rest on the longest waves, which the interpolation makes too soft.", "The dispersion's lines are in the reciprocal axes of the conventional cell, and run from Γ up to the wave that doubles the primitive cell. A point with * is interpolated, which is least sure for the lowest branches, and can make a real mode imaginary. Here the interpolation may well make the lowest modes too soft. Without the LO–TO splitting, its longitudinal modes may be too low at ζ = 0, and any interpolated point is less sure.", "The remaining notes are on the crystal's structure and ground state.", "In r²SCAN+rVV10, a gap as narrow as this crystal's is often half the real one, or less."]}, "run_times": {"this_property": ["r²SCAN+rVV10 single point, 97 runs: from 13 s (10 atoms, 384 k-points) to 3.5 min (60 atoms, 60 k-points) on 16 vCPUs (AMD EPYC), summing to 93 min.", "phonopy, phonon spectrum and thermal properties from given force constants (10 atoms): 2 s on 4 vCPUs (AMD EPYC).", "phonopy, phonon density of states from given force constants (10 atoms): 2 s on 4 vCPUs (AMD EPYC).", "phonopy, phonon dispersion from given force constants (10 atoms): 3 s on 4 vCPUs (AMD EPYC).", "Together these used 25 vCPU-hours."]}}